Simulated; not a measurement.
{"formula": "YPtZn3", "space_group": "P2_1/m", "property": "orbital make-up of the electronic states", "method": {"name": "r²SCAN, with Löwdin's projections of the states", "program": "our DFT code", "known_error": "In our tests on 61 crystals, our DFT code and VASP agreed within 0.05 eV on a centre and 1 point on a share nine times in ten, but another choice of orbitals often changes a share by 10 to 60% of itself, and typically moves a centre by 0.1 eV, or by 0.3 for an early metal's d and 0.7 for a metal's p."}, "notes": ["Our DFT code projects the states on free atoms' orbitals, made orthogonal by Löwdin's method, and our own script averages over energy, so counts and shares are approximate.", "A shell's centre is the mean energy of the middle 80% of its filled states, over all its element's atoms, and its marks are the means around their 10% and 90% points. Its count includes its share of the bonds, so a formally empty shell has one too.", "In our tests against measurement (in arXiv:1505.05245 and arXiv:2007.11150), r²SCAN put the d states of Zn and Cd 1.6 to 3.2 eV too high.", "Energies are from the Fermi level, and states are counted down to −12 eV, or −17 for Y 4d and Zn 3d. A shell may have gaps between its marks, so its centre is a mean and needn't be a level. Weight in a distant band can pull a mark far out, and the centre too.", "Densities of states are of both spins, and are converged to about 5%, except beside narrow peaks and in dips. Those at the Fermi level are averaged over about 0.1 eV, so beside a steep edge they take in its tail.", "The d shell of Y is wide enough to take in part of the neighbours' states, so its weight in the filled states and at the Fermi level can be too high.", "These states are calculated without spin–orbit coupling, which would split Pt 5d."], "caution": "Some of these results are doubtful; see the notes after them.", "structure": {"cell": {"a": 6.019, "b": 5.329, "c": 5.443, "beta": 91.48}, "sites": [["Y", "2e", 0.1557, 0.25, 0.1512], ["Pt", "2e", 0.9519, 0.25, 0.6485], ["Zn", "2e", 0.6111, 0.25, 0.9243], ["Zn", "4f", 0.3219, -0.0064, 0.6558]], "relaxed_in": "r²SCAN", "starting_structure": "a calculated one from the Alexandria database"}, "values": {"filled_shells": {"Y 4d": {"electrons_per_atom": 2.5, "centre_eV": -2.72, "lower_mark_eV": -6.4, "upper_mark_eV": -0.4}, "Pt 5d": {"electrons_per_atom": 9.2, "centre_eV": -3.52, "lower_mark_eV": -5.2, "upper_mark_eV": -2.3}, "Zn 3d": {"electrons_per_atom": 10.0, "centre_eV": -7.58, "lower_mark_eV": -8.0, "upper_mark_eV": -7.1}}, "states_at_the_fermi_level_per_eV_per_atom": 0.38, "mean_states_per_eV_per_atom_in_ranges_from_the_fermi_level": {"−1.5 to 0 eV": 0.37, "−0.3 to 0 eV": 0.41, "0 to 0.3 eV": 0.35, "0 to 1.5 eV": 0.38}, "shares_at_the_fermi_level_percent": {"Y 4d": 35, "Pt 5d": 8, "Zn 3d": 1, "the rest": 55}, "states_at_the_fermi_level_per_eV_per_atom_of_its_element": {"Y 4d": 0.67, "Pt 5d": 0.16, "Zn 3d": 0.008}}, "ground_state": {"method": "r²SCAN", "program": "our DFT code", "energy_above_hull_meV_per_atom": 36, "magnetic_order": "none"}, "notes_on_the_results": {"notes": ["Within 1.5 eV of the Fermi level the density of states, per eV and atom and averaged over about 0.1 eV, is highest (0.45) at +1.05 eV. Within 1.5 eV of the Fermi level it is lowest (0.20) at the lower end of that range.", "The rest of the states lies in shells that aren't named, such as most elements' outer s, or in no orbital, as between the atoms. At the Fermi level it is so large that the named shells are a poor description. Most metals' empty p shells aren't projected on, so their neighbours' counts and shares take in part of that weight."]}, "run_times": {"this_property": ["Our DFT code, r²SCAN single point with density of states (10 atoms, 294 k-points, 1,716-point k-mesh for the density of states): 31 s on 16 vCPUs (AMD EPYC)."]}}